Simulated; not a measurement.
{"formula": "InAs", "space_group": "F-43m", "property": "point defect", "of": {"defect": "Ta on In's site"}, "method": {"name": "r²SCAN+rVV10 supercell at one k-point, searched from several starting structures in PBEsol, corrected for its size, and set against HSE06's band edges, with the energies of the states that are stable or nearly so from a larger supercell of 128 atoms", "program": "VASP 6.6.1, with our DFT code for the band edges and the permittivity, and pydefect 0.10.1 for the correction", "known_error": "Twenty-nine levels of Ti to Cu, nearly all in tetrahedral semiconductors, were 0.2 eV from measured ones on average, but both in gaps of over 3.5 eV were 0.8 too high; formation energies were 0.5 eV off for Schottky and Frenkel pairs, nearly all in halides, and a like calculation of neutral oxygen vacancies was 0.8 eV off; those tests had no larger supercell and no 4d or 5d guest. This method failed a later check on impurities in Ge, which was that check's only host with a gap under 1 eV. It missed 7 of 21 measured levels, and we allowed at most a fifth. With each missed one put at a band edge, it was off by 24% of the gap on average, and a guess of mid-gap by 23%. That leaves out 9 more, which it hadn't settled or hadn't been run for."}, "notes": ["Charges from +2 to −4 were calculated, in a supercell of 54 atoms whose images lie 12.9 Å apart. There, at one mean-value k-point, away from Γ, VASP relaxed 28 defect structures with PBEsol, and then, with r²SCAN+rVV10, the best at each charge that the defect held. A relaxation stops, often at its first step in the second functional, once it is predicted to gain under 4 meV more in the first or 8 meV in the second, and that gain is counted. One that runs out of steps may have up to 50 meV left. The size correction (after Kumagai and Oba) uses a static permittivity of 14.9, from our DFT code's perturbation theory with r²SCAN. That functional gives this crystal a direct gap of only 0.15 eV, so the permittivity is a rough one, from a coarse k-mesh that avoids the points of high symmetry.", "Where Ta has a partly filled d or f shell, its levels are less sure, since r²SCAN misplaces such a shell.", "Each charge's spin was chosen at a k-point that splits degenerate levels, and in PBEsol unless another came close there, so a higher one may be the true one. Only the nearest neighbours are listed, so longer bonds may be left out.", "Spin–orbit coupling is left out, though it is strong in the 5d shell of Ta, so any level or spin that involves that shell is less sure."], "caution": "Some of these results are doubtful; see the notes after them.", "structure": {"cell": {"a": 6.082}, "sites": [["In", "4a", 0, 0, 0], ["As", "4c", 0.25, 0.25, 0.25]], "relaxed_in": "r²SCAN+rVV10", "starting_structure": "a measured one from the Crystallography Open Database"}, "values": {"host_band_gap_eV": 0.43, "stable_charges": [2, 1, 0], "further_charges_may_be_stable": true, "transition_levels": [{"charges": "+2/+1", "above_valence_band_eV": 0.36, "below_conduction_band_eV": 0.07}, {"charges": "+1/0", "above_valence_band_eV": null, "below_conduction_band_eV": null}], "formation_energy_with_fermi_level_at_valence_band_top_eV": {"+2": 1.56, "+1": 1.92, "0": null}, "formation_energy_with_fermi_level_in_mid_gap_eV": 1.98, "growth_for_these_energies": {"favours_the_defect": "most", "chemical_potentials_from_elements_at_0_K_eV": {"Ta": -0.95, "In": -0.35}, "in_equilibrium_with": ["solid TaAs from the Materials Project"]}, "unpaired_electrons": {"+2": 0, "+1": 1}}, "ground_state": {"method": "r²SCAN+rVV10", "program": "our DFT code", "energy_above_hull_meV_per_atom": 0, "magnetic_order": "none"}, "notes_on_the_results": {"notes": ["Aligned by the mean electrostatic potential, HSE06's valence-band top lies 0.14 eV below r²SCAN+rVV10's, and its conduction-band bottom 0.16 eV above r²SCAN+rVV10's, whose gap is 0.13 eV with the supercell's settings. Unless it is said below, a deep level stays put while those edges move, so its depth changes by that edge's shift.", "With r²SCAN+rVV10, VASP also relaxed the states that are stable or nearly so in a larger supercell, of 128 atoms whose images lie 17.2 Å apart, and corrected them likewise. That changed their energies by −0.03 eV at +2, 0.00 eV at +1 and +0.01 eV at 0. The results include those changes, while the structures and any other state's energy are the first cell's. Counting from the valence-band top, the first cell alone gave (+2/+1) at 0.33 eV; (+1/0) not settled.", "The level (+1/0) isn't given: a further electron may well be held like the one before it, but this method can't show how deeply. It isn't known whether the defect can turn negative.", "At a charge of +2, it has 4 As at 2.47 to 2.50 Å, where In had 4 As at 2.63 Å. At a charge of +1, with one unpaired electron and 75% of the atoms' spin on one Ta, it has 4 As at 2.53 Å, where In had 4 As at 2.63 Å.", "These further numbers aren't settled. By r²SCAN+rVV10's own states, at +2, +1, 0, −1, −2, −3 and −4, (+1/0) lies 0.21 eV inside the conduction band.", "These numbers aren't settled, and are only for information. With the Fermi level at the valence-band top, the formation energy came out at 2.34 eV or less at a charge of 0 and 10.20 eV at −4. A bound isn't a run's energy, but that of the next charge with a weakly bound carrier added.", "With the Fermi level at the valence-band top, the formation energy is 4.16 eV at a charge of −1, 6.03 eV at −2 and 8.08 eV at −3. By these runs those charges are never stable, and in a larger cell the defect may not keep them.", "The functionals r²SCAN+rVV10, HSE06 and DD-RSH-CAM agree that this defect can turn positive (a donor level), and that it is stable at a charge of +2, +1 and 0. A level counts here however deep it is, and needn't dope the crystal. Further charges may be stable in each. The one level that can be compared is (+2/+1): r²SCAN+rVV10, HSE06 and DD-RSH-CAM put it 84%, 91% and 81% of the way up their gaps, and differ by 10% of the gap. Levels that aren't settled in r²SCAN+rVV10, HSE06 or DD-RSH-CAM are left out of this comparison, and the functionals may differ more on those. These results aren't independent: each hybrid starts from r²SCAN+rVV10's structures and spins and tries no other charge, and r²SCAN+rVV10 takes HSE06's band edges.", "Across a series of dopants on In's site in this crystal, r²SCAN+rVV10 and HSE06 only partly agree on the trend of the levels that both give as values. Among 14 dopants, 27 pairs of those levels have the same charges and lie at least 5% of the gap apart in some functional, and both put 20 of these pairs in the same order. That leaves out any level that one of them doesn't settle, on which they may agree less. On whether a dopant can turn positive, negative, both or neither anywhere in the gap, they agree for 20 of the 21 whose stable charges both give. DD-RSH-CAM has too few of those levels to be compared.", "The remaining notes are on the crystal's structure and ground state.", "In r²SCAN+rVV10, a gap as narrow as this crystal's is often half the real one, or less."]}, "run_times": {"this_property": ["Our DFT code, r²SCAN single point, 2 runs (2 atoms): 2 s (6×6×6 k-mesh) and 6 s (9×9×9 k-mesh) on 4 vCPUs (AMD EPYC 9R45).", "Our DFT code, r²SCAN single point with band energies, 4 runs (2 atoms, 7×7×7 k-mesh): from 3 s (bands at 2 k-points) to 5 s (bands at 4 k-points) on 4 vCPUs, summing to 16 s.", "Our DFT code, HSE06 single point with band energies, 2 runs (2 atoms, 7×7×7 k-mesh): 5 s (bands at 1 k-point) and 17 s (bands at 2 k-points) on 16 vCPUs (AMD EPYC).", "Our DFT code, r²SCAN DFPT permittivity and Born charges with their ground state (2 atoms, 5×5×5 k-mesh): 16 s on 4 vCPUs (Intel Xeon Platinum 8488C).", "Our DFT code, r²SCAN DFPT Γ-point phonons with their ground state (2 atoms, 5×5×5 k-mesh): 31 s on 4 vCPUs (Intel Xeon Platinum 8259CL).", "pydefect, finite-size charge corrections, 37 runs: 2 to 4 s each on 4 vCPUs, summing to 1.8 min.", "Its runs, timed or not, include those on the perfect crystal, and any on an element, but not those behind its hull of competing phases."]}}